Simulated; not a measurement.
{"formula": "Ho2ZnS4", "space_group": "Pnma", "property": "surface energy and band edges", "of": {"face": "(0 0 1)", "termination": "Zn, with half a plane of S at 1.02 Å, S at 1.17 Å and 4 Ho at 2.58 Å beneath it as cut"}, "method": {"name": "r²SCAN on a slab, with HSE06 for the band edges that are marked so", "program": "our DFT code", "known_error": "In our tests on ten faces, ionisation energies were on average 0.4 eV off in HSE06 and 0.8 in r²SCAN, and up to 1.1 and 1.7 too low (MgO), and seven faces' affinities 0.3 and 0.4 eV off on average, and up to 0.9 and 1.2; the surface energy is untested."}, "notes": ["The band edges are the crystal's own, and leave out the face's states in the gap.", "The cut isn't flat, but goes round some atoms.", "The cut breaks 5.7 Ho–S (2.70 to 2.74 Å) and 3.8 Zn–S (2.28 Å) bonds per nm², for the two new faces together.", "The band edges leave out the 4f levels of Ho, which may really lie in the gap and set the ionisation energy or the affinity.", "The slab is bare and stoichiometric. A learned potential (PET-OMat) chose its cut and starting positions, from which r²SCAN relaxed it, with its middle held. A reconstruction may have been missed.", "The remaining notes are on the crystal's structure and ground state.", "Ho is calculated as trivalent, with its 4f electrons held in the core, so their moment and levels are left out. Its PAW file is pslibrary's, regenerated with an added f projector that was set by agreement with VASP.", "The gap in r²SCAN is usually too narrow, but the 4f levels that are left out, above all Pr's and Tb's, can really lie inside a wide gap, and make the real one narrower still."], "caution": "The crystal's structure or ground state is in some doubt; see the notes after the results.", "values": {"surface_energy_J_per_m2": 0.76, "ionisation_energy_eV": 6.35, "electron_affinity_eV": 3.61, "ionisation_energy_hse06_eV": 6.7, "electron_affinity_hse06_eV": 3.36, "gap_at_face_eV": 2.55, "filled_surface_states_above_valence_top_eV": 0.19, "tensile_surface_stress_averaged_over_directions_N_per_m": -0.2, "outer_atoms_move_out_from_slab_middle_A": {"Zn": -0.35}}, "structure": {"cell": {"a": 13.429, "b": 7.833, "c": 6.285}, "sites": [["Ho", "4a", 0, 0, 0], ["Ho", "4c", 0.2339, 0.25, 0.4948], ["Zn", "4c", 0.4082, 0.25, 0.9113], ["S", "4c", 0.0696, 0.25, 0.7427], ["S", "4c", 0.4098, 0.25, 0.2741], ["S", "8d", 0.1681, 0.5143, 0.2448]], "relaxed_in": "r²SCAN", "starting_structure": "a calculated one from the Materials Project", "slab": {"atoms": 84, "thickness_A": 18.9, "surface_cell": {"a": 7.83, "b": 13.43, "gamma": 90.0}}}, "ground_state": {"method": "r²SCAN", "program": "our DFT code", "energy_above_hull_meV_per_atom": 16, "magnetic_order_without_4f_moments": "none"}, "notes_on_the_results": {"notes": ["The remaining notes are on the crystal's structure and ground state.", "Learned potentials relaxed some other structures of this formula and put them higher, and DFT didn't calculate them, so one may still be lower."]}, "run_times": {"this_property": ["The learned potential PET-OMat, first guess at the structure, which DFT may not use (28 atoms): 7 s on 4 vCPUs (AMD EPYC).", "The learned potential PET-OMat, screening and relaxations of candidate slabs, 4 runs (at most 128 atoms): from 50 s (1 face) to 6.9 min (13 faces) on 16 vCPUs (AMD EPYC), summing to 11 min.", "Our DFT code, r²SCAN relaxation in a fixed cell, 6 runs (cell with vacuum): from 28 s (28 atoms, 9 k-points, 6 steps) to 1.9 min (56 atoms, 6 k-points, 5 steps) on 16 vCPUs, summing to 7.4 min.", "Our DFT code, r²SCAN single point, 5 runs (cell with vacuum): from 33 s (56 atoms, 6 k-points) to 1.8 min (84 atoms, 8 k-points) on 16 vCPUs (Intel Xeon), summing to 5.5 min.", "Our DFT code, r²SCAN single point, 7 runs: from 38 s (28 atoms, 24 k-points) to 81 s (56 atoms, 2 k-points, cell with vacuum) on 4 vCPUs (Intel Xeon), summing to 6.1 min.", "Our DFT code, r²SCAN single point with band energies, 3 runs (cell with vacuum): from 2.3 min (56 atoms, 12 k-points, bands at 16 k-points) to 4.4 min (84 atoms, 8 k-points, bands at 14 k-points) on 16 vCPUs (Intel Xeon), summing to 9.5 min.", "Our DFT code, r²SCAN single point with band energies (28 atoms, 18 k-points, bands at 1 k-point): 27 s on 4 vCPUs (Intel Xeon).", "Our DFT code, HSE06 single point (28 atoms, 18 k-points): 71 s on 32 vCPUs (AMD EPYC).", "Our DFT code, HSE06 single point, 3 runs (cell with vacuum): from 6.1 min (28 atoms, 4 k-points) to 3.2 h (56 atoms, 2 k-points) on 16 vCPUs (Intel Xeon), summing to 3.6 h.", "Together these used 68 vCPU-hours.", "These runs were for 3 cuts of its faces together."]}}